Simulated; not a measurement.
{"formula": "YFe2Al10", "space_group": "Cmcm", "property": "relaxed structure and formation energy", "method": {"name": "r²SCAN", "program": "dft", "known_error": "On magnetic metals in our tests, it missed measured formation enthalpies by 0.08 eV per atom and volumes by 2% on average."}, "notes": ["A learned potential took the relaxation's first steps, and DFT finished it. No distortion of lower symmetry was looked for, except any that an order of spins or orbitals brings, so the crystal may be unstable against one.", "The hull is built from a list of measured and predicted phases of these elements, in the same method. Most of those were relaxed by a learned potential and then loosely by DFT, which in a few left the potential's cell as it was.", "In our tests the cohesive energies of 22 transition metals missed by 0.4 eV per atom on average, and a compound carries its elements' errors in proportion.", "The states at the Fermi level are averaged over about 0.1 eV.", "A label such as Al1 counts that element's sites, in the structure's order.", "Our list of phases has no other structure of this formula, so none was compared.", "r²SCAN puts the magnetic metals Cr, Fe and Co too low in energy beside many of their compounds, so one that has been made can seem unstable, most of all where that element is among its competing phases. In our tests, the formation energies of CoSb, Co₂P, Zr₂Co, HfCo₂, FeGe, FeSi and Cr₃Si lay about 0.1 to 0.2 eV per atom above measured ones, but those of Pt's alloys with Cr or Fe (CrPt₃, FePt, FePt₃ and Fe₃Pt) lay about as far below."], "caution": "Some of these results are doubtful; see the notes after them.", "values": {"formation_energy_eV_per_atom": -0.303, "energy_above_hull_meV_per_atom": 0, "cohesive_energy_eV_per_atom": 4.1, "band_gap_eV": 0.0, "states_at_fermi_level_per_eV_per_atom": 0.28, "unenhanced_sommerfeld_coefficient_mJ_per_K2_per_mol_of_atoms": 0.67, "density_g_per_cm3": 3.91, "volume_Å3_per_atom": 15.35, "magnetic_order": "antiferromagnetic", "kind_of_order_is_decided_in_this_method": true, "net_moment_μB_per_formula_unit": 0.0, "dimensions_of_bonding": 3, "is_polar": false, "nearest_neighbours_Å": {"Fe–Al": 2.5, "Al–Al": 2.55, "Y–Al": 3.09}, "neighbours": {"Y": "16 Al at 3.09 to 3.60 Å and 4 Fe at 3.39 Å", "Fe": "10 Al at 2.50 to 2.69 Å and 2 Y at 3.39 Å [icosahedron]", "Al1": "2 Fe at 2.53 Å, 8 Al at 2.67 to 2.80 Å and 2 Y at 3.26 Å [distorted icosahedron]", "Al2": "8 Al at 2.55 to 2.86 Å, 2 Fe at 2.55 Å and 2 Y at 3.11 and 3.18 Å [distorted icosahedron]", "Al3": "8 Al at 2.55 to 2.99 Å, 2 Fe at 2.60 Å and 1 Y at 3.09 Å", "Al4": "9 Al at 2.57 to 2.99 Å, 2 Fe at 2.69 Å and 1 Y at 3.10 Å", "Al5": "2 Fe at 2.50 Å, 8 Al at 2.57 to 2.79 Å and 2 Y at 3.12 and 3.60 Å"}, "lowest_mixture_of_other_formulas": [{"formula": "Fe4Al13", "space_group": "C2/m", "share_of_atoms": 0.654, "formation_energy_eV_per_atom": -0.221, "structure_is_from": "the Materials Project"}, {"formula": "YAl3", "space_group": "P6_3/mmc", "share_of_atoms": 0.308, "formation_energy_eV_per_atom": -0.468, "structure_is_from": "the Materials Project"}, {"formula": "Al", "share_of_atoms": 0.038}], "energy_above_that_mixture_meV_per_atom": -15}, "structure": {"cell": {"a": 8.881, "b": 10.086, "c": 8.913}, "sites": [["Y", "4c", 0, 0.1251, 0.25], ["Fe", "8d", 0.25, 0.25, 0], ["Al", "8e", 0.2275, 0, 0], ["Al", "8f", 0, 0.1596, 0.5972], ["Al", "8f", 0, 0.3755, 0.0506], ["Al", "8g", 0.1506, 0.6288, 0.25], ["Al", "8g", 0.228, 0.3603, 0.25]], "relaxed_in": "r²SCAN", "before_relaxation": {"source": "a calculated one from the Materials Project", "space_group": "Cmcm", "cell": {"a": 8.857, "b": 10.085, "c": 8.882}, "sites": [["Y", "4c", 0, 0.1255, 0.25], ["Fe", "8d", 0.25, 0.25, 0], ["Al", "8e", 0.228, 0, 0], ["Al", "8f", 0, 0.1592, 0.5973], ["Al", "8f", 0, 0.3748, 0.0488], ["Al", "8g", 0.1507, 0.6297, 0.25], ["Al", "8g", 0.2264, 0.3599, 0.25]]}}, "measured": ["Measurements find no magnetic order, down to 50 mK, by specific heat, on a polycrystal (Khuntia et al., arXiv:1210.0326, 2012)."], "notes_on_the_results": {"notes": ["The formation energy is relative to hcp Y (ferromagnetic in r²SCAN, unlike the real metal; the moments lower it by about 40 meV per atom), ferromagnetic bcc Fe and fcc Al.", "The relaxed crystal is itself among the listed phases, one from the Materials Project, and the Materials Project or the COD lists a sample in its space group.", "Only some starts reach its moments, and DFT often gives such a metal moments that the real one lacks, so this one's may not be real."]}, "run_times": {"relaxation_and_ground_state": ["The learned potential PET-OMat, first guess at the structure, which DFT may not use (26 atoms): 8 s on 4 vCPUs (AMD EPYC).", "r²SCAN single point (26 atoms, 32 k-points, spin-polarised): 66 s on 4 vCPUs (AMD EPYC).", "r²SCAN single point, 25 runs: from 5 s (26 atoms, 144 k-points, light settings) to 2.9 min (52 atoms, 64 k-points, spin-polarised, light settings) on 16 vCPUs, summing to 22 min.", "r²SCAN relaxation, 5 runs: from 1.9 min (26 atoms, 108 k-points, 7 steps) to 3.9 min (26 atoms, 96 k-points, spin-polarised, 8 steps) on 16 vCPUs, summing to 14 min.", "r²SCAN single point with band energies (52 atoms, 120 k-points, bands at 63 k-points, spin-polarised): 4.9 min on 16 vCPUs (AMD EPYC).", "Together these used 11 vCPU-hours."]}}